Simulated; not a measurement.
{"formula": "SiC", "space_group": "R3m", "property": "orbital make-up of the electronic states", "method": {"name": "r²SCAN, with Löwdin's projections of the states", "program": "our DFT code", "known_error": "In our tests on 61 crystals, our DFT code and VASP agreed within 0.05 eV on a centre and 1 point on a share nine times in ten, but another choice of orbitals often changes a share by 10 to 60% of itself, and typically moves a centre by 0.1 eV, or by 0.3 for an early metal's d and 0.7 for a metal's p."}, "notes": ["Our DFT code projects the states on free atoms' orbitals, made orthogonal by Löwdin's method, and our own script averages over energy, so counts and shares are approximate.", "A shell's centre is the mean energy of the middle 80% of its filled states, over all its element's atoms, and its marks are the means around their 10% and 90% points. Its count includes its share of the bonds, so a formally empty shell has one too.", "Energies are from the valence-band top, and states are counted down to −17 eV. A shell may have gaps between its marks, so its centre is a mean and needn't be a level. Weight in a distant band can pull a mark far out, and the centre too.", "The shares of the highest filled and the lowest empty state are means over any states that are degenerate with them. Those within 0.3 eV can differ, since a flatter band nearby can outweigh that state.", "The remaining notes are on the crystal's structure and ground state.", "The gap in r²SCAN is typically 20 to 30% too narrow, by our tests."], "caution": "Some of these results are doubtful; see the notes after them.", "structure": {"cell": {"a": 3.078, "c": 83.093}, "sites": [["Si", "3a", 0, 0, 0], ["Si", "3a", 0, 0, 0.0606], ["Si", "3a", 0, 0, 0.1213], ["Si", "3a", 0, 0, 0.2424], ["Si", "3a", 0, 0, 0.3031], ["Si", "3a", 0, 0, 0.4243], ["Si", "3a", 0, 0, 0.5152], ["Si", "3a", 0, 0, 0.6061], ["Si", "3a", 0, 0, 0.697], ["Si", "3a", 0, 0, 0.8182], ["Si", "3a", 0, 0, 0.8788], ["C", "3a", 0, 0, 0.0227], ["C", "3a", 0, 0, 0.0833], ["C", "3a", 0, 0, 0.144], ["C", "3a", 0, 0, 0.2652], ["C", "3a", 0, 0, 0.3258], ["C", "3a", 0, 0, 0.4471], ["C", "3a", 0, 0, 0.538], ["C", "3a", 0, 0, 0.6289], ["C", "3a", 0, 0, 0.7198], ["C", "3a", 0, 0, 0.8409], ["C", "3a", 0, 0, 0.9016]], "relaxed_in": "r²SCAN", "starting_structure": "a calculated one from the Materials Project"}, "values": {"filled_shells": {"Si 3p": {"electrons_per_atom": 2.0, "centre_eV": null, "lower_mark_eV": null, "upper_mark_eV": -1.7}, "C 2p": {"electrons_per_atom": 3.8, "centre_eV": -3.67, "lower_mark_eV": -7.7, "upper_mark_eV": -1.1}}, "shares_within_0.3_eV_of_the_valence_band_top_percent": {"C 2p": 89, "Si 3p": 7, "the rest": 4}, "shares_within_0.3_eV_of_the_conduction_band_bottom_percent": {"Si 3p": 49, "C 2p": 7, "the rest": 44}, "shares_of_the_highest_filled_state_percent": {"C 2p": 92, "Si 3p": 4, "the rest": 4}, "shares_of_the_lowest_empty_state_percent": {"Si 3p": 49, "C 2p": 6, "the rest": 44}}, "ground_state": {"method": "r²SCAN", "program": "our DFT code", "energy_above_hull_meV_per_atom": 0, "magnetic_order": "none"}, "notes_on_the_results": {"notes": ["Part of Si 3p lies far down, among the s bands, which pull its lower mark down to −13.2 eV, and can pull its centre too, which comes out at −6.19 eV, so neither is given as a value.", "The rest of the states lies in shells that aren't named, such as most elements' outer s, or in no orbital, as between the atoms. At the conduction-band bottom it is so large that the named shells are a poor description.", "The remaining notes are on the crystal's structure and ground state.", "Another structure of this formula is level with the crystal within the error of its estimate. The estimate rests on a stored DFT result in VASP's r²SCAN, shifted by a fit to the scale of our DFT code's r²SCAN. Only the shift depends on a structure that a learned potential relaxed."]}, "run_times": {"this_property": ["Our DFT code, r²SCAN single point with density of states (22 atoms, 10×10×10 k-mesh, 21×21×21 k-mesh for the density of states): 2.2 min on 16 vCPUs (AMD EPYC)."]}}